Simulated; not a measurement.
{"formula": "SrMg5Bi4", "space_group": "P-3m1", "property": "band gap under pressure", "method": {"name": "r²SCAN+rVV10, from cells of slightly less and more volume with the shape and atoms relaxed, at 0 K", "program": "dft", "known_error": "In our tests of r²SCAN on nine mostly stiff crystals without moments, the gap's dE/d ln V was on average 1.0 eV from the measured one and its dE/dP 7 meV per GPa, though a soft crystal's error per GPa can be many times that."}, "notes": ["The remaining notes are on the crystal's structure and ground state.", "Without spin–orbit coupling, the gap in r²SCAN+rVV10 of a compound of Pb, Bi or Po can be far wider than the real one, as it is in PbTe and Bi₂Te₃.", "With spin–orbit coupling a gap in r²SCAN+rVV10 is usually too narrow, so it needn't be nearer the real one than the gap without."], "caution": "Some of these results are doubtful; see the notes after them.", "structure": {"cell": {"a": 4.723, "c": 15.323}, "sites": [["Sr", "1a", 0, 0, 0], ["Mg", "1b", 0, 0, 0.5], ["Mg", "2d", "1/3", "2/3", 0.1981], ["Mg", "2d", "1/3", "2/3", 0.6747], ["Bi", "2d", "1/3", "2/3", 0.3935], ["Bi", "2d", "1/3", "2/3", 0.8673]], "relaxed_in": "r²SCAN+rVV10", "starting_structure": "a calculated one, made by putting other elements into a structure from the Materials Project or the Crystallography Open Database and relaxing it with the learned potential PET-OMat"}, "values": {"gap_slope_with_pressure_meV_per_GPa": 15.6, "gap_slope_with_log_volume_eV": -0.63, "least_direct_gap_slope_with_log_volume_eV": -3.9, "hydrostatic_bulk_modulus_GPa": 40.1}, "ground_state": {"method": "r²SCAN+rVV10", "program": "dft", "energy_above_hull_meV_per_atom": 4, "band_gap_eV": 0.57, "band_gap_with_spin_orbit_eV": 0.0, "magnetic_order": "none"}, "notes_on_the_results": {"notes": ["With 2% less and more volume (steps of 0.02 in ln V), and the shape and atoms relaxed, the pressure changes by +0.84 and −0.77 GPa, which is a bulk modulus of 40.1 GPa. Each 1% of volume changes a by 0.32% and c by 0.36%.", "The r²SCAN+rVV10 gap changes by +12 meV when squeezed and by −13 meV when stretched, so dE/d ln V is −0.63 eV and dE/dP is 15.6 meV per GPa.", "The least direct gap changes by +79 meV when squeezed and by −77 meV when stretched, so its dE/d ln V is −3.90 eV and its dE/dP is 97.2 meV per GPa.", "A slope of under 1 eV in the volume is within the method's error, so even its sign is unsure.", "Spin–orbit coupling closes the gap in r²SCAN+rVV10, so these values, which leave it out, may be far off."]}, "run_times": {"this_property": ["r²SCAN+rVV10 relaxation in a fixed cell, 5 runs (10 atoms, 144 k-points): from 7 s (2 steps) to 9 s (3 steps) on 16 vCPUs (AMD EPYC), summing to 41 s.", "r²SCAN+rVV10 single point with band energies, 3 runs (10 atoms, 98 k-points): from 15 s (bands at 15 k-points) to 15 s (bands at 16 k-points) on 4 vCPUs (AMD EPYC), summing to 45 s.", "Together these used 14 vCPU-minutes."]}}